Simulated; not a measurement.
{"formula": "GaAl7O12", "space_group": "R-3", "property": "point defect", "of": {"defect": "interstitial H"}, "method": {"name": "HSE06 supercell at one k-point, with the atoms relaxed from where r²SCAN left them after a search in PBEsol, and corrected for its size, with r²SCAN's changes of energy in a larger supercell of 160 atoms", "program": "VASP 6.6.1, with our DFT code for the band gap and the permittivities, and pydefect 0.10.1 for the correction", "known_error": "Hydrogen's levels were 0.09 eV from measured ones on average in eight semiconductors, though in wide gaps it came out deep where a shallow state is also seen; those tests had no larger supercell and no relaxation in the hybrid."}, "notes": ["Charges from +1 to −3 were calculated, in a supercell of 80 atoms whose images lie 9.6 Å apart. There, at one mean-value k-point, away from Γ, VASP relaxed 40 defect structures with PBEsol, and then, with r²SCAN, the best at each charge that the defect held. A relaxation stops, often at its first step in the second functional, once it is predicted to gain under 4 meV more in the first or 8 meV in the second, and that gain is counted. One that runs out of steps may have up to 50 meV left. The size correction (after Kumagai and Oba) uses a static permittivity of 9.6 to 12.0 by axis.", "The study in r²SCAN has these doubts. A charge more negative than −1 would be unusual for this defect, and isn't counted. Its last electrons may be trapped on the host's atoms beside it. Whether a charge more negative than −1 is stable isn't known, since that turns on an energy that this method can't give. The hybrid started only from its structures, so a level beside a charge of −3 isn't settled here either.", "Only its likeliest places were calculated, so a lower one may have been missed. Only the nearest neighbours are listed, so longer bonds may be left out.", "The remaining notes are on the crystal's structure and ground state.", "The gap in r²SCAN is typically 20 to 30% too narrow, by our tests."], "caution": "Some of these results are doubtful; see the notes after them.", "values": {"host_band_gap_eV": 7.45, "stable_charges": [1, -1], "further_charges_may_be_stable": true, "transition_levels": [{"charges": "+1/-1", "above_valence_band_eV": 5.16, "below_conduction_band_eV": 2.29}]}, "structure": {"cell": {"a": 9.575, "c": 13.056}, "sites": [["Ga", "6c", 0, 0, 0.1435], ["Al", "6c", 0, 0, 0.3511], ["Al", "18f", 0.0017, 0.5011, 0.1475], ["Al", "18f", 0.0024, 0.5004, 0.3514], ["O", "18f", 0.0005, 0.347, 0.7513], ["O", "18f", 0.0025, 0.1565, 0.2523], ["O", "18f", 0.0138, 0.179, 0.5833], ["O", "18f", 0.0139, 0.8276, 0.0815]], "relaxed_in": "r²SCAN", "starting_structure": "an ordered model of a disordered alloy, made by putting other elements into a structure from the Materials Project or the Crystallography Open Database and relaxing it with the learned potential PET-OMat"}, "ground_state": {"method": "r²SCAN", "program": "our DFT code", "energy_above_hull_meV_per_atom": 8, "magnetic_order": "none"}, "notes_on_the_results": {"notes": ["VASP then relaxed the perfect cell and five of the defect's structures in HSE06, on the same lattice. The perfect cell's atoms moved by up to 0.01 Å, which gained 0.01 eV, and the defect's structures were given the same moves beforehand. The valence-band top is the perfect cell's highest level, moved by r²SCAN's step from its k-point to the true top. The gap of 7.45 eV is HSE06's by our DFT code on r²SCAN's structure, plus the 0.05 eV by which relaxing widened it at the cell's k-point.", "With r²SCAN, VASP also relaxed the states that are stable or nearly so in a larger supercell, of 160 atoms whose images lie 11.9 Å apart, and corrected them likewise. That changed their energies by +0.01 eV at +1, 0.00 eV at 0, −0.01 eV at −1, 0.00 eV at −2 and −0.18 eV at −3. HSE06 wasn't run in that cell, and its energies at those charges are given the same changes.", "As the Fermi level rises through the gap, the defect's charge seems to go from +1 to −1, then −3. (+1/−1) lies 5.16 eV above the valence-band top and 2.29 eV below the conduction-band bottom. It takes more than one electron at once (negative U), and there the charge 0 lies 0.90 eV higher. (−1/−3) isn't settled, and came out 7.23 eV above the valence-band top and 0.23 eV below the conduction-band bottom. It takes more than one electron at once (negative U), and there the charge −2 lies 0.58 eV higher.", "Counting from the valence-band top, the study from r²SCAN's energies, in HSE06's gap of 7.40 eV on r²SCAN's structure, has (+1/−1) at 5.12 eV; (−1/−3) at 7.33 eV. Not all of that study's levels are settled.", "At a charge of +1, it has 1 O at 0.99 Å. At a charge of −1, it has 2 Ga at 1.65 Å. At a charge of −3, it has 2 Ga at 1.64 to 1.67 Å, and one Ga atom has moved 1.3 Å off its site.", "The defect's own relaxation in HSE06 gained 0.02 eV at +1, 0.00 eV at 0, 0.01 eV at −1, 0.01 eV at −2 and 0.07 eV at −3.", "From H₂ gas at 1000 K and 1 bar, whatever else that would form, H⁺ costs −1.70 eV with the Fermi level at the valence-band top.", "That near the conduction-band bottom, and at so high a charge, (−1/−3) may not lie in the gap at all, given the error of the correction for the cell's size.", "HSE06 often makes so wide a gap too narrow, by a few tenths of an eV or, in the widest, by over 2 eV, so levels may lie further from one edge or both than is given, and one just inside the true gap may be missed."]}, "run_times": {"this_property": ["Our DFT code, r²SCAN single point (40 atoms, 32 k-points): 21 s on 4 vCPUs (AMD EPYC 7R32).", "Our DFT code, HSE06 single point with band energies (40 atoms, 3×3×3 k-mesh, bands at 4 k-points): 71 s on 16 vCPUs (AMD EPYC 9R45).", "Our DFT code, r²SCAN single point with band energies (40 atoms, 54 k-points, bands at 4 k-points): 31 s on 4 vCPUs (AMD EPYC 7R43).", "Our DFT code, r²SCAN DFPT Γ-point phonons, permittivity and Born charges with their ground state (40 atoms, 32 k-points, further k-points of its own for the field's response): 69 s on 16 vCPUs (AMD EPYC).", "pydefect, finite-size charge corrections, 50 runs: 2 to 3 s each on 4 vCPUs, summing to 1.9 min.", "Its runs, timed or not, include those on the perfect crystal, and the semilocal search for the defect's structures."]}}